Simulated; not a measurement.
{"formula": "SrZnAsF", "space_group": "P4/nmm", "property": "elastic stiffness", "method": {"name": "r²SCAN, from the stresses under strains of about 1% with the atoms relaxed, at 0 K", "program": "dft", "known_error": "In our tests of r²SCAN on semiconductors and insulators without moments, the bulk modulus was typically 6% from the measured one (167 crystals), and the shear modulus 4%, mostly too high (57)."}, "notes": ["The constants are the independent ones, in Voigt's notation, with x along a and y in the plane of a and b.", "The first three moduli are a polycrystal's, as Hill's means of Reuss's and Voigt's bounds, and they give the sound speeds and the Debye temperature. The hydrostatic bulk modulus is a single crystal's, in the limit of zero pressure. The minimum conductivity is Cahill's estimate of what vibrations alone would carry in the same solid fully disordered, at high temperature, and isn't the crystal's.", "An elastically stable crystal can still have unstable vibrations."], "values": {"bulk_modulus_GPa": 60.4, "shear_modulus_GPa": 34.4, "young_modulus_GPa": 86.7, "poisson_ratio": 0.26, "elastically_stable": true, "elastic_constants_GPa": {"C11": 135, "C12": 22.7, "C13": 37.7, "C33": 83.8, "C44": 34.6, "C66": 24.5}, "density_g_per_cm3": 5.35, "hydrostatic_bulk_modulus_GPa": 59.5, "bulk_modulus_bounds_GPa": [59.5, 61.2], "shear_modulus_bounds_GPa": [33.0, 35.8], "universal_anisotropy_index": 0.46, "bulk_over_shear_modulus": 1.75, "young_moduli_along_x_y_z_GPa": [118, 118, 65.8], "linear_compressibilities_along_x_y_z_per_TPa": [4.43, 4.43, 7.95], "longitudinal_sound_speed_km_per_s": 4.46, "transverse_sound_speed_km_per_s": 2.54, "mean_sound_speed_km_per_s": 2.82, "debye_temperature_K": 314, "minimum_lattice_thermal_conductivity_W_per_m_K": 0.74}, "structure": {"origin_choice": 2, "cell": {"a": 4.099, "c": 9.124}, "sites": [["Sr", "2c", 0.25, 0.25, 0.3468], ["Zn", "2a", 0.75, 0.25, 0], ["As", "2c", 0.25, 0.25, 0.8318], ["F", "2b", 0.75, 0.25, 0.5]], "relaxed_in": "r²SCAN", "starting_structure": "a calculated one from the Materials Project"}, "ground_state": {"method": "r²SCAN", "program": "dft", "energy_above_hull_meV_per_atom": 0, "magnetic_order": "none"}, "notes_on_the_results": {"notes": ["The remaining notes are on the crystal's structure and ground state.", "At its size, the gap in r²SCAN is typically 20 to 40% too narrow, by our tests, and can be under half the real one."]}, "run_times": {"this_property": ["r²SCAN relaxation in a fixed cell for the elastic constants, 2 runs (8 atoms, 128 k-points, 4 steps): 10 to 11 s each on 16 vCPUs (AMD EPYC).", "r²SCAN relaxation in a fixed cell for the elastic constants, 2 runs (8 atoms, 128 k-points, 3 steps): 18 s each on 4 vCPUs (AMD EPYC).", "Together these used 8.0 vCPU-minutes."]}}